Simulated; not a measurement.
{"formula": "YFe4Ge2", "space_group": "P4_2/mnm", "property": "electric field gradients and quadrupole couplings", "method": {"name": "r²SCAN", "program": "dft", "known_error": "In our tests on 74 crystals, none a known magnet or with a U, 83 quadrupole couplings lay typically 10% from the measured ones, but small ones can be far off, and in four salts with nearly degenerate d orbitals Fe's Mössbauer splittings were mostly 1.6 to 3 times too large."}, "notes": ["The gradients are for atoms at rest. Vzz is the tensor's principal value of largest size. A coupling is the size of eQVzz/h, for the isotope's tabulated quadrupole moment Q (Stone, IAEA, INDC(NDS)-0833, 2021).", "The gradients are those of the magnetic state, whose order, uneven filling of the orbitals or slight distortion can give a site a gradient or an asymmetry that the structure's symmetry forbids. Where it makes a site's atoms differ, the largest is given. An NQR line leaves out the hyperfine field of that order, which would split it.", "The remaining notes are on the crystal's structure and ground state.", "r²SCAN puts the magnetic metals Cr, Fe and Co too low in energy beside many of their compounds, so one that has been made can seem unstable, most of all where that element is among its competing phases.", "r²SCAN can give a metal moments that are too large, or that the real one lacks, and can choose the wrong order."], "caution": "Some of these results are doubtful; see the notes after them.", "values": {"sites": {"Y": {"Vzz_1e21_V_per_m2": 2.37, "asymmetry": 0.15}, "Fe": {"Vzz_1e21_V_per_m2": 0.68, "asymmetry": 0.46}, "Ge": {"Vzz_1e21_V_per_m2": -1.17, "asymmetry": 0.42, "Vzz_axis": "at right angles to c", "isotope": "73Ge", "quadrupole_coupling_size_MHz": 5.57, "highest_NQR_line_MHz": 0.915}}}, "structure": {"cell": {"a": 7.727, "c": 3.562}, "sites": [["Y", "2a", 0, 0, 0], ["Fe", "8i", 0.1515, 0.5774, 0], ["Ge", "4f", 0.2825, 0.2825, 0]], "relaxed_in": "r²SCAN", "starting_structure": "a calculated one from the Materials Cloud three-dimensional crystals database, as copied in the data set Massive Atomic Diversity"}, "ground_state": {"method": "r²SCAN", "program": "dft", "energy_above_hull_meV_per_atom": 69, "magnetic_order": "ferromagnetic"}, "notes_on_the_results": {"notes": ["At Ge, a coarser mesh of k-points changes the gradient by 7%.", "By Löwdin's projections, Ge's p orbital along the axis of Vzz holds 1.16 electrons, and the two across it 1.14 each on average. These counts move charge from anions to cations, so they compare only between sites with like neighbours, and to about 0.03 electron. In our tests an imbalance of under 0.2 electron followed the gradient poorly.", "At Y and Fe, a coarser mesh of k-points may change the gradient by up to a quarter, or by 0.04 × 10²¹ V/m² where it is small.", "The remaining notes are on the crystal's structure and ground state.", "Another structure of this formula, one from the Materials Project in space group Pnnm, lies 26 meV per atom below the crystal."]}, "run_times": {"this_property": ["r²SCAN single point with electric field gradients, 2 runs (14 atoms, spin-polarised): 66 s (882 k-points) and 66 s (400 k-points) on 16 vCPUs (AMD EPYC).", "r²SCAN single point (14 atoms, 400 k-points, spin-polarised): 42 s on 16 vCPUs (AMD EPYC).", "Together these used 46 vCPU-minutes."]}}